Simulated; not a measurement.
{"formula": "NaVTeO6", "space_group": "P-31c", "property": "electric field gradients and quadrupole couplings", "method": {"name": "r²SCAN", "program": "dft", "known_error": "In our tests on 74 crystals, 83 quadrupole couplings of various elements lay typically 10% from the measured ones, and within 25% four times in five, though small ones can be far off."}, "notes": ["The gradients are for atoms at rest. Vzz is the tensor's principal value of largest size. A coupling is the size of eQVzz/h, for the isotope's tabulated quadrupole moment Q (Stone, IAEA, INDC(NDS)-0833, 2021).", "Spin–orbit coupling is left out, which can move the gradients at and beside Te. In our tests it moved some heavy elements' by next to nothing, and Bi's in Bi₂Se₃ by over half.", "The remaining notes are on the crystal's structure and ground state.", "The gap in r²SCAN is typically 20 to 30% too narrow, by our tests."], "values": {"sites": {"Na": {"Vzz_1e21_V_per_m2": -0.126, "asymmetry": 0.0, "Vzz_axis": "along c", "isotope": "23Na", "quadrupole_coupling_size_MHz": 0.316, "highest_NQR_line_MHz": 0.158}, "V": {"Vzz_1e21_V_per_m2": 0.9, "asymmetry": 0.0, "isotope": "51V", "quadrupole_coupling_size_MHz": 1.13, "highest_NQR_line_MHz": 0.241}, "Te": {"Vzz_1e21_V_per_m2": 1.68, "asymmetry": 0.0}, "O": {"Vzz_1e21_V_per_m2": 7.98, "asymmetry": 0.35, "isotope": "17O", "quadrupole_coupling_size_MHz": 4.94, "highest_NQR_line_MHz": 1.45}}}, "structure": {"cell": {"a": 5.077, "c": 10.21}, "sites": [["Na", "2b", 0, 0, 0], ["V", "2c", "1/3", "2/3", 0.25], ["Te", "2d", "2/3", "1/3", 0.25], ["O", "12i", 0.0069, 0.3858, 0.1463]], "relaxed_in": "r²SCAN", "starting_structure": "a calculated one from the Alexandria database"}, "ground_state": {"method": "r²SCAN", "program": "dft", "energy_above_hull_meV_per_atom": 39, "magnetic_order": "none"}, "run_times": {"this_property": ["r²SCAN single point with electric field gradients (18 atoms, 256 k-points): 23 s on 4 vCPUs (Intel Xeon)."]}}